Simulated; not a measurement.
{"property": "binding energies and charge levels of a defect pair", "host": "monoclinic ZrO₂", "formula": "ZrO2", "space_group": "P2_1/c", "defect": "N on a site of O next to Sr on a site of Zr", "symbol": "N_O–Sr_Zr", "method": "The defects' values and the gaps are calculated by DFT, and not measured. The main ones are the hybrid HSE06's, with PBE0's and r²SCAN's beside them where those were obtained. The program is the DFT code, a plane-wave PAW code, at 420 eV, with one mean-value k-point in each supercell. In every functional the cell is held at r²SCAN's lattice, and the host's sites and the distances between them are r²SCAN's. At each charge r²SCAN relaxed many starts in the small cell (sites, bonds made or broken, spins and random moves), and the best of those in the main cell. HSE06 then relaxed the best few at the charges that might be stable, with further starts where a carrier might settle on one atom. PBE0, whose gap is wider, relaxed HSE06's lowest states again. Charged cells have Kumagai and Oba's correction (Phys. Rev. B 89, 195205), by our own code, with the static permittivity. Band edges are the perfect crystal's in the same functional, a hybrid's from a coarse mesh plus r²SCAN's change to a fine one, and they aren't shifted to the measured gap. A state of the pair counts only if its parts' own sites are within 1.33 times the shortest distance between such sites, or a guest that has left its site is itself that near. A charge that had seemed stable with them further apart had a second search, for nearest pairs alone. Some of the pair's states weren't run in PBE0 or the large cell. A hybrid's band edges have the atoms where its own relaxed perfect supercell has them. As a check of the size, r²SCAN's lowest structures were relaxed again in the large cell. There is no spin–orbit coupling, dispersion term or vibrational energy. Each run's spin is collinear and fixed. Open shells with no net spin were tried only on dangling bonds in a covalent crystal, or where some moments had turned over by themselves. Holes on separate anions were mostly tried only with parallel spins, so their net spin is undecided.", "known_error": "Against 60 measured levels of pairs, most of them in Si and none a deep one in an oxide, this method's HSE06 missed by 0.09 eV on average and by at most 0.42, so close levels or spins may be in the wrong order, and 14 of the 60 came out metastable or at or beyond a band's edge. Against 18 measured binding energies HSE06 missed by 0.21 eV on average and by at most 0.74, nearly always binding too strongly. Other functionals' values weren't checked against measurements. Levels in wide-gap oxides and nitrides are probably less sure, since they move with the share of exact exchange. The large cell moved about 95% of r²SCAN's levels and bindings by 0.09 eV or less, though it tends to move a layered host's further. Searching 61 defects again, with three times the random moves, found a lower state in HSE06 for 5 of them, by 0.2 to 0.5 eV, and at 7 of 183 stable charges.", "definitions": "The two parts are nearest neighbours of their kinds of site, and an interstitial lies beside its partner or on an atom beside it. A binding energy is the separate parts' energy less the pair's, so it's positive where they attract. At a fixed charge the parts share it in the cheapest way that their counted states allow, which may leave a hole (h⁺) or an electron (e⁻) to the crystal. At a given Fermi level each has its own stable charge, and electrons come and go at that level. A neutral defect is the lowest of its neutral state and its charged ones with their carriers given to the crystal, at the band's edge or self-trapped. Each charge has the lowest sites, shape and spin that were found for it, so a level may join states on unlike sites. Levels are thermodynamic. Stable charges, structures and unlabelled values are HSE06's. A level at or just beyond an edge is of a localised state, and may lie inside the real gap, above all where HSE06's is too narrow. Another functional's values are for the same charges, from its own valence band, and may lie outside its own gap. They're left out where no such state was obtained in it, or its lowest isn't counted. A state isn't counted if a carrier has over 30% of its weight spread on the far half of the atoms, so shallow, hydrogen-like levels are missing, and such a donor or acceptor shows as charged across the gap. Nor is one in which the host breaks down at an extreme charge, by joining its anions with more holes than the parts bring or by further atoms leaving their sites, though most that have a milder charge's shape do count, as do most pairs with v_O at +2. Such states weren't searched in full. Where a note says that a state is so much lower as another defect, with its parts further apart or in a distorted cell, that is before any charge correction. A state's energy is its cell's less the perfect cell's, with its electrons exchanged at the valence band's top and no reservoir for its atoms. Its nearest atoms are in Å from its middle. An atom's moment is the spin in its share of the cell, which can be a neighbour's dangling bond's. A small v is a vacancy.", "notes_with_values_in_HSE06_unless_they_name_another_method": ["Some of these results are doubtful; see the notes after them."], "band_gap_eV": {"HSE06": 5.29, "PBE0": 6.04, "r2SCAN": 4.16}, "binding_energies": {"at_fixed_charge": [{"reaction": "N_O(+5) + Sr_Zr(0) → N_O–Sr_Zr(+5)", "binding_eV": {"HSE06": 1.14, "PBE0": 1.13, "r2SCAN": 1.12, "r2SCAN_in_the_large_cell": 1.13}}, {"reaction": "N_O(+4) + Sr_Zr(-1) → N_O–Sr_Zr(+3)", "binding_eV": {"HSE06": 2.56, "PBE0": 2.57, "r2SCAN": 2.6, "r2SCAN_in_the_large_cell": 2.61}}, {"reaction": "N_O(+4) + Sr_Zr(-2) → N_O–Sr_Zr(+2)", "binding_eV": {"HSE06": 2.37, "PBE0": 2.38, "r2SCAN": 2.42, "r2SCAN_in_the_large_cell": 2.45}}, {"reaction": "N_O(+2) + Sr_Zr(-2) → N_O–Sr_Zr(0)", "binding_eV": {"HSE06": 1.33, "r2SCAN": 1.35}}, {"reaction": "N_O(+1) + Sr_Zr(-2) → N_O–Sr_Zr(-1)", "binding_eV": {"HSE06": 0.98, "PBE0": 0.98, "r2SCAN": 1.01, "r2SCAN_in_the_large_cell": 1.0}}, {"reaction": "N_O(-1) + Sr_Zr(-2) → N_O–Sr_Zr(-3)", "binding_eV": {"HSE06": -0.67, "PBE0": -0.67, "r2SCAN": -0.67, "r2SCAN_in_the_large_cell": -0.68}}], "by_fermi_level_in_HSE06": [{"fermi_level": "the host's own trapped hole's", "reaction": "N_O(+5) + Sr_Zr(+2) + 2 e⁻ → N_O–Sr_Zr(+5)", "doubt": "Undecided, since in HSE06 it would move by -0.8 eV with the rearranged states that aren't counted.", "binding_eV": {"HSE06": 0.79}}, {"fermi_level": "mid-gap", "reaction": "N_O(-1) + Sr_Zr(-2) → N_O–Sr_Zr(-3)", "binding_eV": {"HSE06": -0.67}}, {"fermi_level": "the conduction band's bottom", "reaction": "N_O(-1) + Sr_Zr(-2) → N_O–Sr_Zr(-3)", "binding_eV": {"HSE06": -0.67}}], "between_neutral_defects_in_HSE06": {"binding_eV": {"HSE06": 2.69}, "with_their_carriers_in_the_crystal": []}, "further_apart_in_r2SCAN": {"charge": -3, "about": "Some pairings beyond nearest neighbours, on the nearest pair's kinds of site, each relaxed once at its spin, with no search. A negative energy means that it's bound more strongly.", "pairings": [{"sites_apart_Å": 3.88, "energy_above_the_nearest_pair_eV": {"r2SCAN": -0.37}}, {"sites_apart_Å": 4.05, "energy_above_the_nearest_pair_eV": {"r2SCAN": -0.34}}, {"sites_apart_Å": 4.27, "energy_above_the_nearest_pair_eV": {"r2SCAN": -0.34}}, {"sites_apart_Å": 4.4, "energy_above_the_nearest_pair_eV": {"r2SCAN": -0.38}}, {"sites_apart_Å": 4.47, "energy_above_the_nearest_pair_eV": {"r2SCAN": -0.33}}, {"sites_apart_Å": 4.52, "energy_above_the_nearest_pair_eV": {"r2SCAN": -0.15}}, {"sites_apart_Å": 4.63, "energy_above_the_nearest_pair_eV": {"r2SCAN": -0.34}}, {"sites_apart_Å": 4.94, "energy_above_the_nearest_pair_eV": {"r2SCAN": -0.42}}]}}, "stable_charges_in_HSE06": [5, 3, 2, 0, -1, -3], "charge_transition_levels": [{"transition": "(+5/+3)", "above_valence_band_eV": {"HSE06": 0.51, "PBE0": 0.87, "r2SCAN": -0.37, "r2SCAN_in_the_large_cell": -0.36}, "below_conduction_band_in_HSE06_eV": 4.78}, {"transition": "(+3/+2)", "above_valence_band_eV": {"HSE06": 1.27, "PBE0": 1.64, "r2SCAN": 0.6, "r2SCAN_in_the_large_cell": 0.6}, "below_conduction_band_in_HSE06_eV": 4.02}, {"transition": "(+2/0)", "above_valence_band_eV": {"HSE06": 2.03, "r2SCAN": 1.21}, "below_conduction_band_in_HSE06_eV": 3.25}, {"transition": "(0/-1)", "above_valence_band_eV": {"HSE06": 2.32, "r2SCAN": 1.59}, "below_conduction_band_in_HSE06_eV": 2.96}, {"transition": "(-1/-3)", "above_valence_band_eV": {"HSE06": 2.61, "PBE0": 3.0, "r2SCAN": 1.8, "r2SCAN_in_the_large_cell": 1.82}, "below_conduction_band_in_HSE06_eV": 2.68}], "levels_of_metastable_charges_between": [{"transition": "(+5/+4)", "above_valence_band_eV": {"HSE06": 0.67, "r2SCAN": -0.44}, "below_conduction_band_in_HSE06_eV": 4.62}, {"transition": "(+4/+3)", "above_valence_band_eV": {"HSE06": 0.35, "r2SCAN": -0.31}, "below_conduction_band_in_HSE06_eV": 4.94}, {"transition": "(+2/+1)", "above_valence_band_eV": {"HSE06": 2.11, "r2SCAN": 1.26}, "below_conduction_band_in_HSE06_eV": 3.18}, {"transition": "(+1/0)", "above_valence_band_eV": {"HSE06": 1.96, "r2SCAN": 1.15}, "below_conduction_band_in_HSE06_eV": 3.33}, {"transition": "(-1/-2)", "above_valence_band_eV": {"HSE06": 2.83, "r2SCAN": 1.91}, "below_conduction_band_in_HSE06_eV": 2.46}, {"transition": "(-2/-3)", "above_valence_band_eV": {"HSE06": 2.39, "r2SCAN": 1.69}, "below_conduction_band_in_HSE06_eV": 2.9}], "parts_alone": {"N_O": {"stable_charges_in_HSE06": [5, 4, 2, -1], "charge_transition_levels": [{"transition": "(+5/+4)", "above_valence_band_eV": {"HSE06": 0.88, "PBE0": 1.25, "r2SCAN": 0.12, "r2SCAN_in_the_large_cell": 0.12}, "below_conduction_band_in_HSE06_eV": 4.41}, {"transition": "(+4/+2)", "above_valence_band_eV": {"HSE06": 1.51, "PBE0": 1.89, "r2SCAN": 0.67, "r2SCAN_in_the_large_cell": 0.66}, "below_conduction_band_in_HSE06_eV": 3.77}, {"transition": "(+2/-1)", "above_valence_band_eV": {"HSE06": 1.85, "PBE0": 2.23, "r2SCAN": 1.06, "r2SCAN_in_the_large_cell": 1.06}, "below_conduction_band_in_HSE06_eV": 3.44}], "levels_of_metastable_charges_between": [{"transition": "(+4/+3)", "above_valence_band_eV": {"HSE06": 1.68, "PBE0": 2.06, "r2SCAN": 0.79, "r2SCAN_in_the_large_cell": 0.78}, "below_conduction_band_in_HSE06_eV": 3.61}, {"transition": "(+3/+2)", "above_valence_band_eV": {"HSE06": 1.35, "PBE0": 1.73, "r2SCAN": 0.56, "r2SCAN_in_the_large_cell": 0.54}, "below_conduction_band_in_HSE06_eV": 3.94}, {"transition": "(+2/+1)", "above_valence_band_eV": {"HSE06": 1.97, "PBE0": 2.36, "r2SCAN": 1.24, "r2SCAN_in_the_large_cell": 1.23}, "below_conduction_band_in_HSE06_eV": 3.32}, {"transition": "(+1/0)", "above_valence_band_eV": {"HSE06": 2.02, "PBE0": 2.39, "r2SCAN": 1.06, "r2SCAN_in_the_large_cell": 1.08}, "below_conduction_band_in_HSE06_eV": 3.27}, {"transition": "(0/-1)", "above_valence_band_eV": {"HSE06": 1.55, "PBE0": 1.95, "r2SCAN": 0.86, "r2SCAN_in_the_large_cell": 0.87}, "below_conduction_band_in_HSE06_eV": 3.74}]}, "Sr_Zr": {"stable_charges_in_HSE06": [2, 0, -2], "charge_transition_levels": [{"transition": "(+2/0)", "above_valence_band_eV": {"HSE06": 0.38, "PBE0": 0.76}, "below_conduction_band_in_HSE06_eV": 4.9}, {"transition": "(0/-2)", "above_valence_band_eV": {"HSE06": 1.31, "PBE0": 1.7, "r2SCAN": 0.52, "r2SCAN_in_the_large_cell": 0.53}, "below_conduction_band_in_HSE06_eV": 3.97}], "levels_of_metastable_charges_between": [{"transition": "(+2/+1)", "above_valence_band_eV": {"HSE06": 0.56, "PBE0": 0.94}, "below_conduction_band_in_HSE06_eV": 4.73}, {"transition": "(+1/0)", "above_valence_band_eV": {"HSE06": 0.21, "PBE0": 0.58, "r2SCAN": -0.39, "r2SCAN_in_the_large_cell": -0.35}, "below_conduction_band_in_HSE06_eV": 5.08}, {"transition": "(0/-1)", "above_valence_band_eV": {"HSE06": 1.55, "PBE0": 1.93, "r2SCAN": 0.61, "r2SCAN_in_the_large_cell": 0.63}, "below_conduction_band_in_HSE06_eV": 3.74}, {"transition": "(-1/-2)", "above_valence_band_eV": {"HSE06": 1.08, "PBE0": 1.46, "r2SCAN": 0.42, "r2SCAN_in_the_large_cell": 0.43}, "below_conduction_band_in_HSE06_eV": 4.21}]}}, "states": [{"method": "HSE06", "charge": 5, "stable_for_fermi_levels_eV": [0.0, 0.51], "net_spin_μB": 0, "structure": "One N lies between the sites, with 3 O at 1.23 to 1.24 Å, 2 Zr at 2.68 to 2.80 Å and 1 Sr at 2.93 Å. One Sr lies between the sites, with 7 O at 2.27 to 2.80 Å and 1 N at 2.93 Å. A 7-fold site of Zr is empty, 2.23 Å from the N and 1.06 Å from the Sr. A 3-fold site of O is empty, 3.66 Å from the N and 1.69 Å from the Sr. The two empty sites are 2.05 Å apart. Those two atoms are 2.93 Å apart. Of the host's other atoms, these have drawn apart: Zr–O from 2.26 to 3.09 Å.", "energy_eV": {"HSE06": 824.181}, "of_which_Kumagai_Oba_correction_eV": 1.849, "nearest_atoms": ["N 0.21 0.86 -1.94", "Sr -0.16 0.29 0.91", "O -0.35 1.52 -2.81", "O 1.15 1.36 -1.31", "O -0.21 -0.28 -1.70", "O -1.40 1.62 -0.54", "O 1.37 1.79 1.66", "O 1.59 -1.01 1.91", "Zr -2.61 -2.56 0.60", "O 2.21 -1.08 -1.04", "Zr 0.23 -2.16 2.98", "O -1.57 -3.01 2.34", "O -1.46 1.94 2.28", "O -0.99 -0.50 3.32", "Zr -2.46 0.64 -1.97", "O -1.15 -3.77 -0.16", "O 2.12 1.73 -3.66", "Zr 1.16 3.41 -2.59", "O -2.94 -0.92 -0.70", "O 1.19 -3.55 1.59"]}, {"method": "HSE06", "charge": 4, "stable_for_fermi_levels_eV": null, "net_spin_μB": 1, "structure": "One N lies between the sites, with 2 O at 1.24 to 1.25 Å, 2 Zr at 2.34 to 2.90 Å and 1 Sr at 2.70 Å. One Sr lies 0.74 Å from a 7-fold site of Zr, with 8 O at 2.25 to 3.01 Å and 1 N at 2.70 Å. A 3-fold site of O is empty, 3.04 Å from the N and 1.65 Å from the Sr. Those two atoms are 2.70 Å apart. Its largest moments, in μB, are 0.77 on O and 0.17 on O.", "energy_eV": {"HSE06": 824.848}, "of_which_Kumagai_Oba_correction_eV": 1.194}, {"method": "HSE06", "charge": 3, "stable_for_fermi_levels_eV": [0.51, 1.27], "net_spin_μB": 0, "structure": "One N lies between the sites, with 2 O at 1.24 to 1.25 Å, 2 Zr at 2.35 to 2.88 Å and 1 Sr at 2.70 Å. One Sr lies 0.77 Å from a 7-fold site of Zr, with 8 O at 2.18 to 3.02 Å and 1 N at 2.70 Å. A 3-fold site of O is empty, 3.08 Å from the N and 1.52 Å from the Sr. Those two atoms are 2.70 Å apart.", "energy_eV": {"HSE06": 825.195}, "of_which_Kumagai_Oba_correction_eV": 0.711, "nearest_atoms": ["N -0.17 -1.76 0.58", "Sr -0.61 0.66 -0.52", "O 0.26 -1.57 -0.57", "O 0.08 -0.84 1.38", "O -1.87 1.73 -1.94", "O 2.84 1.58 0.74", "O 1.02 1.67 -2.30", "Zr 2.11 2.85 -0.88", "O -2.18 1.69 0.89", "Zr -1.56 -2.32 2.39", "Zr 1.78 0.47 2.06", "O -2.53 -1.19 0.80", "O 0.31 1.77 2.35", "O 0.82 -4.10 -0.02", "O 0.28 -3.31 2.64", "O -1.97 -1.05 -2.03", "O 0.19 3.55 -0.94", "O -2.11 -3.75 0.91", "O 2.62 -1.14 0.67", "Zr 2.19 -2.74 -0.75"], "next_state_found": {"method": "HSE06", "higher_by_eV": {"HSE06": 0.13}, "net_spin_μB": 0, "structure": "One N lies between the sites, with 2 O at 1.24 to 1.25 Å and 2 Zr at 2.46 to 2.77 Å. One Sr lies on a 7-fold site of Zr, with 7 O at 2.28 to 3.10 Å. A 3-fold site of O is empty, 2.21 Å from the N and 1.91 Å from the Sr. Those two atoms are 3.51 Å apart. Of the host's other atoms, these have drawn apart: Zr–O from 2.16 to 2.93 Å."}}, {"method": "HSE06", "charge": 2, "stable_for_fermi_levels_eV": [1.27, 2.03], "net_spin_μB": 1, "structure": "One N lies between the sites, with 2 O at 1.33 to 1.35 Å and 2 Zr at 2.42 to 2.63 Å. One Sr lies on a 7-fold site of Zr, with 7 O at 2.28 to 3.05 Å. A 3-fold site of O is empty, 2.13 Å from the N and 1.87 Å from the Sr. Those two atoms are 3.39 Å apart. Its largest moments, in μB, are 0.64 on N, 0.18 on O and 0.12 on O.", "energy_eV": {"HSE06": 826.462}, "of_which_Kumagai_Oba_correction_eV": 0.313, "nearest_atoms": ["N 0.41 1.50 0.88", "Sr -1.01 -1.20 -0.60", "O 0.20 0.68 1.91", "O -0.13 2.70 1.19", "O 2.66 0.12 0.54", "Zr 1.87 1.41 -1.05", "O 0.16 -3.02 -1.34", "O -1.97 0.28 -2.10", "O 0.84 0.30 -2.50", "O -0.26 -1.97 1.56", "Zr 1.51 -1.20 1.77", "O -2.42 0.31 0.72", "O -2.76 -2.57 0.54", "O -2.32 -2.50 -2.29", "O 0.12 2.49 -1.42", "O 2.56 2.79 0.42", "Zr -1.88 1.66 2.15", "O 2.01 2.77 3.03", "O 2.44 -2.53 0.45"], "next_state_found": {"method": "HSE06", "higher_by_eV": {"HSE06": 0.05}, "net_spin_μB": 1, "structure": "One N lies between the sites, with 2 O at 1.33 to 1.35 Å, 2 Zr at 2.33 to 2.64 Å and 1 Sr at 2.69 Å. One Sr lies 0.55 Å from a 7-fold site of Zr, with 7 O at 2.21 to 2.78 Å and 1 N at 2.69 Å. A 3-fold site of O is empty, 3.12 Å from the N and 1.71 Å from the Sr. Those two atoms are 2.69 Å apart. Its largest moments, in μB, are 0.61 on N, 0.15 on O and 0.14 on O."}}, {"method": "HSE06", "charge": 1, "stable_for_fermi_levels_eV": null, "net_spin_μB": 0, "structure": "One N lies between the sites, with 2 O at 1.44 to 1.45 Å and 2 Zr at 2.21 to 2.53 Å. One Sr lies on a 7-fold site of Zr, with 7 O at 2.29 to 3.02 Å. A 3-fold site of O is empty, 2.13 Å from the N and 1.86 Å from the Sr. Those two atoms are 3.20 Å apart.", "energy_eV": {"HSE06": 828.569}, "of_which_Kumagai_Oba_correction_eV": 0.079}, {"method": "HSE06", "charge": 0, "stable_for_fermi_levels_eV": [2.03, 2.32], "net_spin_μB": 1, "structure": "One N lies 0.83 Å from a 3-fold site of O, with 1 O at 1.37 Å, 2 Zr at 2.17 to 2.31 Å and 1 Sr at 2.95 Å. One Sr lies on a 7-fold site of Zr, with 6 O at 2.28 to 2.48 Å and 1 N at 2.95 Å. Those two atoms are 2.95 Å apart. Its largest moments, in μB, are 0.77 on N and 0.13 on O.", "energy_eV": {"HSE06": 830.53}, "of_which_Kumagai_Oba_correction_eV": 0, "nearest_atoms": ["N -0.38 0.39 -1.37", "Sr 0.38 -0.39 1.37", "O -0.22 0.78 -2.68", "Zr 1.03 2.04 -1.23", "O -1.56 -1.49 0.89", "O -0.82 1.41 2.11", "Zr -2.27 -0.86 -0.90", "O 1.20 -1.94 2.91", "O 1.65 -2.00 0.07", "O 2.07 0.95 0.24", "O 1.62 0.84 3.12", "O -0.85 2.97 -1.55", "O -2.86 0.73 -2.24", "O -0.89 -2.25 -1.59", "O 2.36 0.76 -2.35"], "next_state_found": {"method": "HSE06", "higher_by_eV": {"HSE06": 0.05}, "net_spin_μB": 1, "structure": "One Sr lies on a 7-fold site of Zr, with 6 O at 2.29 to 2.49 Å and 1 N at 2.69 Å. One N lies between the sites, with 1 O at 1.37 Å, 2 Zr at 2.20 to 2.61 Å and 1 Sr at 2.69 Å. A 3-fold site of O is empty, 1.89 Å from the Sr and 1.66 Å from the N. Those two atoms are 2.69 Å apart. Its largest moments, in μB, are 0.76 on N and 0.15 on O."}}, {"method": "HSE06", "charge": -1, "stable_for_fermi_levels_eV": [2.32, 2.61], "net_spin_μB": 0, "structure": "One N lies between the sites, with 1 O at 1.50 Å, 3 Zr at 2.08 to 2.52 Å and 1 Sr at 2.78 Å. One Sr lies 0.36 Å from a 7-fold site of Zr, with 6 O at 2.28 to 2.61 Å and 1 N at 2.78 Å. A 3-fold site of O is empty, 1.14 Å from the N and 1.73 Å from the Sr. Those two atoms are 2.78 Å apart.", "energy_eV": {"HSE06": 832.855}, "of_which_Kumagai_Oba_correction_eV": 0.075, "nearest_atoms": ["N 1.23 0.31 0.26", "Sr -1.34 -0.59 -0.30", "O 2.45 0.60 1.08", "Zr 1.32 2.03 -0.90", "Zr 0.85 -0.45 2.20", "O -0.35 -2.51 -1.03", "O -2.43 0.83 -1.80", "O -0.79 -1.49 1.85", "O -2.82 0.89 1.02", "Zr 3.42 -0.84 -0.26", "O -2.79 -1.92 -1.99", "O 2.02 -2.11 0.80", "O -3.25 -1.97 0.83", "O 0.42 1.02 -2.49", "O 2.92 0.75 -1.76", "O -0.50 2.85 -0.96", "O -0.34 1.14 2.68"], "next_state_found": {"method": "HSE06", "higher_by_eV": {"HSE06": 0.11}, "net_spin_μB": 0, "structure": "One N lies 0.69 Å from a 4-fold site of O, with 1 O at 1.49 Å, 3 Zr at 2.09 to 2.36 Å and 1 Sr at 2.51 Å. One Sr lies on a 7-fold site of Zr, with 6 O at 2.29 to 2.47 Å and 1 N at 2.51 Å. Those two atoms are 2.51 Å apart."}}, {"method": "HSE06", "charge": -2, "stable_for_fermi_levels_eV": null, "net_spin_μB": 1, "structure": "One N lies on a 4-fold site of O, with 3 Zr at 2.17 to 2.24 Å, 1 Sr at 2.50 Å and 5 O at 2.60 to 2.82 Å. One Sr lies on a 7-fold site of Zr, with 6 O at 2.27 to 2.45 Å and 1 N at 2.50 Å. Those two atoms are 2.50 Å apart. Its largest moments, in μB, are 0.84 on N.", "energy_eV": {"HSE06": 835.686}, "of_which_Kumagai_Oba_correction_eV": 0.346}, {"method": "HSE06", "charge": -3, "stable_for_fermi_levels_eV": [2.61, 5.29], "net_spin_μB": 0, "structure": "One N lies on a 4-fold site of O, with 3 Zr at 2.03 to 2.12 Å, 1 Sr at 2.45 Å and 2 O at 2.53 to 2.57 Å. One Sr lies on a 7-fold site of Zr, with 6 O at 2.29 to 2.48 Å and 1 N at 2.45 Å. Those two atoms are 2.45 Å apart.", "energy_eV": {"HSE06": 838.073}, "of_which_Kumagai_Oba_correction_eV": 0.738, "nearest_atoms": ["N 0.64 0.82 -0.65", "Sr -0.64 -0.82 0.65", "Zr -0.15 2.13 -1.98", "Zr 2.01 -0.42 -1.56", "Zr 1.62 1.71 1.01", "O -2.60 0.28 0.22", "O -1.86 -2.63 1.40", "O 0.17 0.74 2.21", "O -1.48 -1.63 -1.48", "O 1.08 -2.15 -0.49", "O 0.60 -2.05 2.40", "O 2.91 0.23 0.31", "O 0.96 3.34 -0.34", "O 0.92 0.59 -3.30"], "next_state_found": {"method": "HSE06", "higher_by_eV": {"HSE06": 0.06}, "net_spin_μB": 0, "structure": "One N lies 0.31 Å from a 4-fold site of O, with 3 Zr at 2.05 to 2.09 Å, 1 Sr at 2.38 Å and 3 O at 2.49 to 2.65 Å. One Sr lies on a 7-fold site of Zr, with 6 O at 2.29 to 2.48 Å and 1 N at 2.38 Å. Those two atoms are 2.38 Å apart."}}], "search": {"charges_tried": [-5, -4, -3, -2, -1, 0, 1, 2, 3, 4, 5, 6, 7], "r2SCAN_relaxations_in_the_small_cell": 820, "r2SCAN_relaxations_in_the_main_cell": 115, "HSE06_relaxations": 55}, "host_crystal": {"lattice": "relaxed in r²SCAN", "primitive_cell_Å": ["5.1540 0.0000 -0.0098", "0.0000 5.2256 0.0000", "-0.8618 0.0000 5.2606"], "atoms_Å": ["Zr 0.9036 0.2201 1.5249", "Zr 3.3885 5.0055 3.7259", "Zr 3.8195 2.8328 1.0956", "Zr 0.4727 2.3927 4.1552", "O -0.1904 3.8812 2.7459", "O 4.4826 1.3444 2.5049", "O 4.0516 1.2684 5.1352", "O 0.2405 3.9572 0.1156", "O 1.6574 0.8734 3.4432", "O 2.6348 4.3522 1.8076", "O 2.2039 3.4861 4.4379", "O 2.0883 1.7394 0.8129"], "static_permittivity_in_r2SCAN_xx_yy_zz": [22.5, 21.0, 16.8], "supercells": {"small": {"atoms": 72, "nearest_image_Å": 9.6}, "main": {"atoms": 144, "nearest_image_Å": 12.5, "matrix": [[-1, -2, -1], [1, -2, 1], [-2, 1, 1]], "k_point": [0.23, -0.23, 0.208]}, "large": {"atoms": 288, "nearest_image_Å": 16}}}, "notes_on_the_results": {"notes_with_values_in_HSE06_unless_they_name_another_method": ["The perfect crystal may itself gain by joining two O atoms where the Fermi level is near the valence band, so values there may be those of a metastable host.", "N_O–Sr_Zr(+5) fits a point charge poorly, so its correction may be off by 0.3 eV, by a rough estimate.", "N_O–Sr_Zr(0) was, in r²SCAN, 0.17 eV lower with its parts further apart, which isn't counted.", "N_O–Sr_Zr(0) was, in HSE06, 0.15 eV lower with its parts further apart, which isn't counted.", "Sr_Zr(+2) has more bonds between the host's anions than at -2, so its further holes may be held by the rearranged host as much as by the defect.", "Sr_Zr(0) has more of the host's atoms off their sites than at -2, so its further carriers may be held by the rearranged host as much as by the defect.", "Sr_Zr(+1) has a state in which atoms of the host have joined or left their sites to take the further holes, which isn't counted. It would lie under the less positive charges for a Fermi level below 0.84 eV.", "Sr_Zr(+2) has a state in which atoms of the host have joined or left their sites to take the further holes, which isn't counted. It would lie under the less positive charges for a Fermi level below 0.80 eV. The state that is given lies 0.84 eV above it.", "In HSE06 the host traps a hole by itself, 0.21 eV from the band's edge, so a further one that a defect holds no more than 0.05 eV deeper isn't counted."]}, "run_times": ["search of many r²SCAN relaxations, four at a time, in the small cell, 17 runs (72 atoms): 709 to 1,753 s each on 16 vCPUs (AMD EPYC, Intel Xeon).", "r²SCAN relaxation, in the main cell, 124 runs: 39 to 558 s each on 8 vCPUs (AMD EPYC, Intel Xeon).", "HSE06 band edges, in the primitive cell (12 atoms): 15 s on 32 vCPUs (AMD EPYC).", "r²SCAN band edges, in the primitive cell, 2 runs (12 atoms): 4 to 33 s each on 32 vCPUs (AMD EPYC).", "HSE06 relaxation, in the main cell, 47 runs: 6 to 29 s each on one H100.", "r²SCAN relaxation, in the large cell, 7 runs: 4 to 11 s each on one H100.", "PBE0 relaxation, in the main cell, 7 runs: 5 to 12 s each on one H100.", "PBE0 band edges, in the primitive cell (12 atoms): 13 s on 32 vCPUs (AMD EPYC).", "HSE06 relaxation, in the main cell, 9 runs: 419 to 1,646 s each on 16 vCPUs (Intel Xeon).", "HSE06 band edges, in the primitive cell (12 atoms): 33 s on 16 vCPUs (Intel Xeon).", "PBE0 band edges, in the primitive cell (12 atoms): 25 s on 16 vCPUs (Intel Xeon)."]}